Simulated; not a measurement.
{"formula": "RhSbS", "space_group": "Pca2_1", "property": "Bader charges", "method": {"name": "r²SCAN, with Bader's analysis of the density", "program": "our DFT code", "known_error": "In our tests on over 100 crystals, our DFT code's and VASP's mean charges of an element differed by 0.01 e in the median, and by about 0.3 e at most, in perchlorates, where our DFT code's match a calculation with all the electrons."}, "notes": ["A Bader charge is not an oxidation state: in a salt it's usually smaller, and in an alloy it also counts how the atoms share the space.", "Our own script averages the atoms' charges, and gives any maximum of the density on a bond between two like atoms of a non-metal or metalloid to those atoms.", "The values leave out spin–orbit coupling."], "caution": "The crystal's structure or ground state is in some doubt; see the notes after the results.", "values": {"mean_charges_e": {"Rh": -0.08, "Sb": 0.72, "S": -0.64}, "mean_basin_volumes_Å3": {"Rh": 16.9, "Sb": 20.1, "S": 18.9}}, "structure": {"cell": {"a": 6.078, "b": 6.065, "c": 6.073}, "sites": [["Rh", "4a", 0.0073, 0.2353, 0], ["Sb", "4a", 0.1169, 0.6349, 0.1149], ["S", "4a", 0.1198, 0.1276, 0.3791]], "relaxed_in": "r²SCAN", "starting_structure": "a calculated one from the Alexandria database"}, "ground_state": {"method": "r²SCAN", "program": "our DFT code", "energy_above_hull_meV_per_atom": 0, "magnetic_order": "none"}, "notes_on_the_results": {"notes": ["The remaining notes are on the crystal's structure and ground state.", "Without spin–orbit coupling, a narrow gap in r²SCAN of a compound of Sb, Te, Hg or Tl can be too wide as well as too narrow."]}, "run_times": {"this_property": ["Our DFT code, r²SCAN single point with Bader charges (12 atoms, 200 k-points): 42 s on 4 vCPUs (AMD EPYC)."]}}